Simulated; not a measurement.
{"fragment": "ZrF4", "formula": "ZrF4", "face": "D0₂₃-ZrAl₃(110)", "about": "Part of a network of reactions for the thermal atomic layer deposition of ZrAl3 on itself. The slab was cut from the crystal at rev-vdW-DF2's lattice (a = 4.007, c = 17.296 Å), and is 8.6 Å thick, with its lowest 57% of atoms held and Al outermost. In rev-vdW-DF2 it had the lowest surface energy of 26 endings of 5 low-index faces that aren't polar, each in its smallest cell, at chemical potentials midway between those of the film's equilibria with its two neighbouring solids. In rev-vdW-DF2's tests of this slab with Cl, CO and an adatom, a finer k-mesh than the energies' moved an energy of adsorption by up to 0.03 eV (1.9%), a wider cell (where the site was the same) by 0.01 eV (0.7%), and more held layers by 0.05 eV (3.6%), where the percentages are of those energies' mean size. The film is taken to be this form of the crystal, though it may grow in another, or be amorphous.", "method": "Plane-wave PAW DFT. rev-vdW-DF2 made the structures and vibrations, from starts that learned potentials proposed, and r²SCAN+rVV10, optB88-vdW and RPBE are single points on those structures. optB88-vdW is close kin to rev-vdW-DF2, so their agreement shows little, and RPBE has no dispersion, so it binds large fragments too weakly. A star marks what is adsorbed. Each fragment is alone in its cell on a clean face, where a film that grows is crowded and rough. Energies are electronic, with no zero-point energy unless they say so. The slab is Al66Zr18, with its lowest 48 atoms held, in a cell of 1.47 nm² by 25 Å, with a dipole correction. Its k-mesh is 2×2 shifted for structures and 3×3 shifted for energies, which are extrapolated from a Gaussian smearing of 0.2 eV. Each energy had a search for lower electronic states. rev-vdW-DF2's also tested for a magnet, and the other methods have spin only where it found one. Free molecules and solids were relaxed in rev-vdW-DF2 too, in cells and meshes of their own, and each method has one cutoff for them and the slab. Atoms count as bonded within 1.22 times the sum of their covalent radii plus 0.1 Å, and hollows of different stacking aren't told apart. Wavenumbers are with the slab held still, so by the reduced mass the stretch of a bond to one of its atoms is too low, by up to about half where that atom is much the lighter.", "search": "The learned potential PET-MAD relaxed 112 starts, which were made by bringing the free molecule down onto the face, and as that could put its centre on the slab, 72 more that were docked. It then tried 96 changes to the lowest. Another learned potential relaxed 144 more starts. DFT relaxed 5 of the proposed structures.", "known_errors": ["Against 9 binding energies of H, O and small molecules on Ru, Rh and Ir, derived from measurements, the mean absolute error was 0.33 eV (29% of the mean size) in rev-vdW-DF2, 0.49 (43%) in r²SCAN+rVV10, 0.33 (29%) in optB88-vdW and 0.29 (25%) in RPBE. In rev-vdW-DF2, all of them were too strong. RPBE's error is mostly that of NH₃ and two alkanes, which it binds too weakly or not at all. In rev-vdW-DF2, 7 differences between them of over 0.2 eV (0.61 on average) were 25% off, and 100% had the right sign. So rev-vdW-DF2 missed our pass mark (0.2 eV and 25%, with differences under 50% off and 85% right in sign). Trends between faces are barely tested. No measured case had a halogen, a precursor or a large ligand, or was on Mo or a compound.", "In all 26 whole reactions that were checked against tabulated enthalpies (of metal halides, carbonyls and RuO₄), all four methods put the way from the gaseous precursor to the film too far uphill, by a mean 1.6 to 1.9 eV a molecule (47% to 57% of the mean size). Their spread doesn't show this error, and how it's shared among the steps is unknown.", "A random 75 early fragments were searched again, about three times as hard and from another seed. In rev-vdW-DF2 that found a state over 0.1 eV lower (3% of a mean formation energy) in 6 of them, by at most 0.8 eV. The larger ones among them had had about 50 to 65 starts on PET-MAD, where later ones have 112."], "adsorption_energy_eV": {"reaction": "ZrF4(g) → ZrF4*", "rev-vdW-DF2": -2.19, "r²SCAN+rVV10": -2.58, "optB88-vdW": -2.27, "RPBE": -1.07, "range": "1.51 eV, 74% of their mean size (0.39 eV without RPBE)", "signs": "agree"}, "formation_energy_eV": {"reaction": "Zr(solid) + 4 HF(g) → ZrF4* + 2 H2(g)", "rev-vdW-DF2": -8.58, "r²SCAN+rVV10": -9.19, "optB88-vdW": -8.98, "RPBE": -7.54, "range": "1.65 eV, 19% of their mean size (0.61 eV without RPBE)", "signs": "agree"}, "desorption": {"about": "Whole, by detailed balance with an ideal gas, assuming that every collision sticks with no barrier, on 15 sites a nm². It may react sooner. The adsorbate's atoms vibrate harmonically on a rigid slab, with imaginary modes and those under 50 cm⁻¹ raised to that, which understates the entropy of what is loosely bound.", "°C": [200, 300, 400], "rev-vdW-DF2_zero_point_change_on_adsorbing_eV": 0.02, "free_energy_of_adsorption_at_10_Pa_eV": {"rev-vdW-DF2": [-0.81, -0.53, -0.26], "r²SCAN+rVV10": [-1.2, -0.93, -0.65], "optB88-vdW": [-0.89, -0.62, -0.35], "RPBE": [0.31, 0.59, 0.86]}, "log10_rate_constant_per_s": {"rev-vdW-DF2": [-4.8, -0.9, 1.8], "r²SCAN+rVV10": [-9.0, -4.4, -1.2], "optB88-vdW": [-5.7, -1.7, 1.1], "RPBE": [7.1, 8.9, 10.2], "range": [16.1, 13.3, 11.4], "range_without_RPBE": [4.2, 3.5, 3.0]}}, "in_rev-vdW-DF2": {"bonded": "Zr to 4 Al and 1 Zr; F to 1 Al (×4)", "bonds_to_the_slab_Å": {"Zr1–Zr(s)": [2.92], "Zr1–Al(s)": [3.02, 3.02, 3.02, 3.02], "F2–Al(s)": [1.91], "F3–Al(s)": [1.91], "F4–Al(s)": [1.91], "F5–Al(s)": [1.92]}, "own_bonds_Å": {"Zr1–F2": 2.1, "Zr1–F3": 2.11, "Zr1–F4": 2.1, "Zr1–F5": 2.11}, "bader_charge_e": -1.85, "bader_charges_e": {"Zr1": 1.6, "F2": -0.86, "F3": -0.86, "F4": -0.86, "F5": -0.86}, "work_function_eV": {"clean": 4.21, "with_it": 4.18}, "d_band_centre_of_the_bonded_atoms_when_clean_eV": 1.24, "largest_move_of_a_slab_atom_Å": 0.17, "wavenumbers_cm-1": "99 120 120 140 167 179 192 255 267 275 305 396 420 421 433", "poses_and_their_eV_above_it_on_the_structures_mesh": [["Zr to 4 Al and 1 Zr; F to 1 Al (×4)", 0.0], ["Zr to 5 Al; F to 1 Al (×3)", 0.43], ["Zr to 5 Al; F to 1 Al (×4)", 0.45], ["Zr to 5 Al; F to 1 Al (×3)", 0.49]], "structure_Å": "Zr1 0.00 0.00 1.42; F2 -2.09 0.11 1.66; F3 0.14 -2.06 1.83; F4 -0.14 2.09 1.66; F5 2.06 -0.10 1.83; Zr(s) 0.14 -0.14 -1.49; Al(s) 2.64 -0.57 0.06; Al(s) 0.62 -2.62 0.07; Al(s) -2.53 0.35 -0.19; Al(s) -0.39 2.52 -0.19"}, "run_times": ["a search for a fragment's poses with the learned potential PET-MAD (89 atoms): 820 s on 16 vCPUs (AMD EPYC).", "relaxations with a learned potential, and not DFT (89 atoms): 35 s on one shared H100.", "rev-vdW-DF2 relaxation of a slab, 6 runs (84 to 89 atoms): 34 to 199 s each on 16 vCPUs (AMD EPYC, Intel Xeon).", "rev-vdW-DF2 single point on a slab, with a search for lower electronic states, 3 runs (84 to 89 atoms): 63 to 733 s each on 16 vCPUs (AMD EPYC, Intel Xeon).", "r²SCAN+rVV10 single point on a slab, with a search for lower electronic states, 2 runs (84 to 89 atoms): 99 to 171 s each on 16 vCPUs (AMD EPYC, Intel Xeon).", "optB88-vdW single point on a slab, with a search for lower electronic states, 2 runs (84 to 89 atoms): 37 to 56 s each on 16 vCPUs (AMD EPYC).", "RPBE single point on a slab, with a search for lower electronic states, 2 runs (84 to 89 atoms): 23 to 31 s each on 16 vCPUs (AMD EPYC).", "rev-vdW-DF2 force constants of an adsorbate by finite differences in the DFT code (89 atoms): 417 s on 16 vCPUs (Intel Xeon)."]}